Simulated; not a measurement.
{"formula": "La5Rh2Pt2", "space_group": "Cmce", "property": "plasma frequency and Fermi velocity", "method": {"name": "r²SCAN", "program": "The DFT code and BoltzTraP2 26.3.1", "known_error": "In our tests on 28 metals, its plasma frequencies missed the measured ones by 13% in the median and were mostly too high, most of all in the magnets Fe and FeSn, at 1.7 and 2.6 times the measured."}, "notes": ["BoltzTraP2 interpolated the bands from 1386 irreducible k-points. The sums over the Fermi surface are at 300 K, without spin–orbit coupling. The plasma frequency is Drude's, unscreened. All electrons are taken to have one mean free path λ, which isn't calculated. Correlations that make electrons heavier are left out."], "values": {"plasma_frequency_eV": 2.15, "rms_fermi_velocity_1e5_m_per_s": 2.98, "resistivity_times_mean_free_path_1e-16_ohm_m2": 34.0, "lowest_plasma_frequency_eV": 1.63, "highest_plasma_frequency_eV": 2.54, "resistivity_times_mean_free_path_along_best_axis_1e-16_ohm_m2": 26.3, "resistivity_times_mean_free_path_along_worst_axis_1e-16_ohm_m2": 54.7}, "structure": {"cell": {"a": 15.124, "b": 7.884, "c": 7.812}, "sites": [["La", "4a", 0, 0, 0], ["La", "16g", 0.1359, 0.1734, 0.3343], ["Rh", "8f", 0, 0.1324, 0.6294], ["Pt", "8d", 0.2034, 0, 0]], "relaxed_in": "r²SCAN", "starting_structure": "a calculated one from the Alexandria database"}, "ground_state": {"method": "r²SCAN", "program": "dft", "energy_above_hull_meV_per_atom": 32, "magnetic_order": "none"}, "notes_on_the_results": {"notes": ["The plasma frequency is 2.54 eV along c, 2.20 along b and 1.63 along a, with a root mean square of 2.15. On their own k-mesh, these sums have 0.52 states per eV and atom at the Fermi level.", "The resistivity times λ is 26.3 × 10⁻¹⁶ Ω m² along c, 31.4 along b and 54.7 along a, with a harmonic mean of 34.0."]}, "run_times": {"this_property": ["r²SCAN single point with band energies, 10 runs (18 atoms, 90 k-points): from 31 s (bands at 39 k-points) to 3.6 min (bands at 320 k-points) on 16 vCPUs (Intel Xeon), summing to 23 min.", "BoltzTraP2, band interpolation and Boltzmann transport, 5 runs (18 atoms): from 2 s (10 bands, 39 irreducible k-points) to 15 s (11 bands, 1,386 irreducible k-points) on 4 vCPUs (AMD EPYC), summing to 28 s.", "Together these used 6.1 vCPU-hours."]}}